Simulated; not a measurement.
{"formula": "Y2Rh3IrSi4", "space_group": "P-4m2", "property": "Bader charges", "method": {"name": "r²SCAN, with Bader's analysis of the density", "program": "our DFT code", "known_error": "In our tests on over 100 crystals, our DFT code's and VASP's mean charges of an element differed by 0.01 e in the median, and by about 0.3 e at most, in perchlorates, where our DFT code's match a calculation with all the electrons."}, "notes": ["Sites are numbered by element in the order of the structure's list, and are given only where an element's atoms differ by 0.05 e or more.", "A Bader charge is not an oxidation state: in a salt it's usually smaller, and in an alloy it also counts how the atoms share the space.", "Our own script averages the atoms' charges, and gives any maximum of the density on a bond between two like atoms of a non-metal or metalloid to those atoms.", "Electrons between the atoms, as in an electride, count as an atom's unless the density has a maximum there.", "The values leave out spin–orbit coupling."], "values": {"mean_charges_e": {"Y": 1.8, "Rh": -1.46, "Ir": -1.7, "Si": 0.62}, "charges_of_unlike_sites_e": {"Rh1": -0.93, "Rh2": -1.73, "Si1": 0.53, "Si2": 0.53, "Si3": 0.72}, "mean_basin_volumes_Å3": {"Y": 14.5, "Rh": 20.7, "Ir": 22.7, "Si": 12.6}}, "structure": {"cell": {"a": 4.099, "c": 9.774}, "sites": [["Y", "2g", 0, 0.5, 0.2553], ["Rh", "1a", 0, 0, 0], ["Rh", "2g", 0, 0.5, 0.6273], ["Ir", "1b", 0.5, 0.5, 0], ["Si", "1c", 0.5, 0.5, 0.5], ["Si", "1d", 0, 0, 0.5], ["Si", "2g", 0, 0.5, 0.8697]], "relaxed_in": "r²SCAN", "starting_structure": "a calculated one from the Alexandria database"}, "ground_state": {"method": "r²SCAN", "program": "our DFT code", "energy_above_hull_meV_per_atom": 64, "magnetic_order": "none"}, "notes_on_the_results": {"notes": ["The remaining notes are on the crystal's structure and ground state.", "Another structure of this formula, one built by analogy with a form of La₂Rh₃IrGe₄, in space group P-4m2 too but with its atoms arranged differently, lies 64 meV per atom below the crystal."]}, "run_times": {"this_property": ["Our DFT code, r²SCAN single point with Bader charges (10 atoms, 576 k-points): 77 s on 4 vCPUs (Intel Xeon)."]}}